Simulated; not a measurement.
{"formula": "CoO", "space_group": "P6_3mc", "property": "infrared spectrum", "method": {"name": "r²SCAN+U (U = 2.3 eV on Co), from the harmonic vibrations at Γ and the Born charges, with those charges from Berry phases, and with the electronic permittivity in HSE06", "program": "dft", "known_error": "In our tests of r²SCAN on 200 measured infrared and Raman lines of 41 crystals, half of the frequencies were within 1.6% and nine in ten within 7%, soft ones worst, but no intensity was compared with a measurement; none of those tests was on a magnet."}, "notes": ["In our tests HSE06's electronic permittivity was 5% below the measured one in MnO, and 7 to 25% below PBEsol+U's in four oxides.", "By symmetry, the optical modes are 2E2, seen in Raman spectra alone; A1 + E1, seen in both Raman and infrared spectra; and 2B1, seen in neither.", "Only a few kinds of bond are examined in naming a mode's motion, so it may also stretch others.", "The magnetic order has less symmetry than the atoms, and the modes are averaged over its domains, so any splitting that it causes is left out.", "The lines are at their harmonic, transverse frequencies. Stability away from Γ wasn't calculated. Intensities are areas, averaged over directions and for a mole of the formula as it's written. A relative one has the largest as 100, and is null where symmetry forbids the line. Brackets give the direction of the field that is absorbed. Only the main shares of the kinetic energy are given.", "The remaining notes are on the crystal's structure and ground state.", "A non-collinear magnetic order, of which none was calculated, may be lower.", "In our tests on oxides, the gap in r²SCAN with a U missed measured ones by 0.5 eV on average, and was about as often too wide as too narrow.", "r²SCAN+U can choose the wrong magnetic order, or give one to a crystal that really has none."], "caution": "The crystal's structure or ground state is in some doubt; see the notes after the results.", "structure": {"cell": {"a": 3.246, "c": 5.233}, "sites": [["Co", "2b", "1/3", "2/3", 0], ["O", "2b", "1/3", "2/3", 0.3799]], "relaxed_in": "r²SCAN+U (U = 2.3 eV on Co)", "starting_structure": "a calculated one from the Materials Project"}, "values": {"infrared_active_lines": 2, "strongest_line_cm-1": 436, "its_intensity_km_per_mol": 680, "total_intensity_km_per_mol": 1015, "highest_polar_longitudinal_frequency_cm-1": 598, "lines": [{"frequency_cm-1": 89, "symmetry": "E2", "relative_intensity": null, "raman_active": true, "kinetic_energy": "Co 82%, O 18%"}, {"frequency_cm-1": 272, "symmetry": "B1", "relative_intensity": null, "raman_active": false, "kinetic_energy": "Co 98%"}, {"frequency_cm-1": 424, "symmetry": "A1 (∥ c)", "relative_intensity": 49, "raman_active": true, "kinetic_energy": "O 79%, Co 21%", "motion": "stretches Co–O"}, {"frequency_cm-1": 436, "symmetry": "E1 (⊥ c)", "relative_intensity": 100, "raman_active": true, "kinetic_energy": "O 79%, Co 21%", "motion": "stretches Co–O"}, {"frequency_cm-1": 448, "symmetry": "E2", "relative_intensity": null, "raman_active": true, "kinetic_energy": "O 82%, Co 18%", "motion": "stretches Co–O"}, {"frequency_cm-1": 540, "symmetry": "B1", "relative_intensity": null, "raman_active": false, "kinetic_energy": "O 98%", "motion": "stretches Co–O"}]}, "measured": ["Measured on CoO (rock-salt, Fm-3m): zone-centre LO phonon 552 cm⁻¹ (298 K, IR reflectance)."], "ground_state": {"method": "r²SCAN+U", "program": "dft", "energy_above_hull_meV_per_atom": 0, "magnetic_order": "antiferromagnetic"}, "notes_on_the_results": {"notes": ["The Born charges, as means over directions and each element's atoms, are 2.09 for Co and −2.09 for O.", "The remaining notes are on the crystal's structure and ground state.", "The lowest calculated mixture of competing phases rests on the fitted energy of Co, with which that metal's compounds are usually off by 0.1 eV for each of its atoms, and seldom by over 0.3. Alloys and other metal-rich compounds of Co are left out in r²SCAN+U, and one of them might lower the mixture."]}, "run_times": {"this_property": ["r²SCAN+U finite-difference Γ-point phonons with their ground state (16 atoms, 120 k-points, spin-polarised): 22 min on 16 vCPUs (AMD EPYC).", "r²SCAN+U single point with Berry-phase polarisation, 13 runs (16 atoms, 294 k-points, spin-polarised): 86 s to 4.7 min each on 16 vCPUs (AMD EPYC), summing to 49 min.", "HSE06 single point (16 atoms, 48 k-points, spin-polarised): 4.3 min on 16 vCPUs (AMD EPYC).", "HSE06 DFPT permittivity and Born charges with their ground state (16 atoms, 48 k-points, 192-point k-mesh for the field's response in a reduced basis, 18-point k-mesh for the exact exchange in that response, spin-polarised): 84 min on 32 vCPUs (AMD EPYC).", "Together these used 65 vCPU-hours."]}}